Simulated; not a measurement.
{"formula": "Li2CePuF8", "space_group": "I-4", "property": "band gap", "method": {"name": "HSE06, without phonons or spin–orbit coupling", "program": "dft", "known_error": "We have no test on such magnets, and in our tests on four magnetic dioxides of actinides HSE06 missed the measured gap by 0.3 eV on average."}, "notes": ["Spin–orbit coupling, which is left out, splits a partly filled f shell, and may change this gap markedly.", "Coordinates of k are in the reciprocal axes of the conventional cell.", "The remaining notes are on the crystal's structure and ground state.", "A partly filled 5f shell has several states in r²SCAN, and a calculation can end in one that is up to 0.1 eV per atom above the lowest, with another gap and another ranking of the magnetic orders.", "r²SCAN puts the filled 5f levels of plutonium too high and the empty ones too low, so the real gap may be much wider than r²SCAN's, as it was by 1.5 to 2 eV in our tests of three dioxides.", "r²SCAN+U can choose the wrong magnetic order, or give one to a crystal that really has none."], "caution": "The crystal's structure or ground state is in some doubt; see the notes after the results.", "structure": {"cell": {"a": 5.284, "c": 11.448}, "sites": [["Li", "2a", 0, 0, 0], ["Li", "2c", 0, 0.5, 0.25], ["Ce", "2b", 0, 0, 0.5], ["Pu", "2d", 0, 0.5, 0.75], ["F", "8g", 0.1571, 0.2276, 0.3306], ["F", "8g", 0.1545, 0.7288, 0.9187]], "relaxed_in": "r²SCAN+U (U = 1 eV on Ce)", "starting_structure": "a calculated one from the Alexandria database"}, "values": {"band_gap_eV": 3.71, "gap_type": "direct", "valence_top_at": "zone-boundary point k = (0.5, 0.5, 0)", "conduction_bottom_at": "zone-boundary point k = (0.5, 0.5, 0)", "least_direct_gap_eV": 3.71, "band_gap_with_spin_orbit_eV": null, "sizes_of_the_largest_moments_within_atomic_spheres_μB": {"Pu": 4.46, "Ce": 0.94}}, "ground_state": {"method": "r²SCAN+U", "program": "dft", "energy_above_hull_meV_per_atom": 40, "band_gap_eV": 1.0, "band_gap_with_spin_orbit_eV": 0.85, "magnetic_order": "ferromagnetic", "kind_of_order_is_decided_in_this_method": false}, "notes_on_the_results": {"notes": ["Both edges belong to the majority spin.", "The conduction bands are as low at the zone-boundary point k = (0, 0, 1), to within 0.01 eV.", "HSE06 with spin–orbit coupling isn't set up here for magnets. The change that the coupling makes in r²SCAN+U would leave a gap of 3.56 eV, but what it does to this partly filled shell there needn't hold in HSE06.", "The remaining notes are on the crystal's structure and ground state.", "The ground state's moments on plutonium are the spins alone, without the orbital moments that spin–orbit coupling brings. The real moments on plutonium, and their order, may be quite different, or they may vanish.", "The magnetic order is undecided, since the lowest states are too close to rank with confidence.", "A distortion to a lower symmetry strains the crystal by up to 0.4% and shifts atoms by up to 0.03 Å, which is averaged out in the structure that is given."]}, "run_times": {"this_property": ["HSE06 single point with band energies, 2 runs (12 atoms, 48 k-points, bands at 6 k-points, spin-polarised): 8.2 to 14 min each on 16 vCPUs (Intel Xeon).", "PBEsol+U single point, 2 runs (12 atoms, 3×3×3 k-mesh, spin-polarised): 28 s to 3.9 min each on 4 vCPUs (Intel Xeon).", "PBEsol+U search for the lowest filling of the orbitals (12 atoms, 3×3×3 k-mesh, spin-polarised, light settings): 2.8 min on 4 vCPUs (Intel Xeon).", "Together these used 6.4 vCPU-hours."]}}